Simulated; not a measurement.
{"formula": "Mn3Co2", "space_group": "R-3m", "property": "magnetocrystalline anisotropy and orbital moments", "method": {"name": "r²SCAN with spin–orbit coupling, in the projected form, by second variation, summed by tetrahedra, without the spins' canting", "program": "dft", "known_error": "On 20 ferromagnetic metals in our tests, given their measured structures and orders, it had the measured easy direction for 16 and the anisotropy constant within a factor of two for 10, but another order can reverse its sign. r²SCAN has no unique form for spins that can tilt. On 60 random magnets with small cells, in the DFT code but with smearing, older PAW data and coarser k-meshes, the spin–orbit part in its multicollinear form, which we trust less, differed from the projected form's by a median of 21%, and had the other sign for 6."}, "notes": ["These values belong to the calculated collinear order, which may well not be the real one, and another order would have others.", "The anisotropy is for 0 K, and includes the dipolar energy. We haven't tested the orbital moments against measurements.", "The remaining notes are on the crystal's structure and ground state.", "r²SCAN puts the magnetic metals Cr, Fe and Co too low in energy beside many of their compounds, so one that has been made can seem unstable, most of all where that element is among its competing phases.", "r²SCAN can give a metal moments that are too large, or that the real one lacks, and can choose the wrong order.", "r²SCAN's large moments on Mn made several metals' volumes over 5% too large in our tests."], "caution": "The crystal's structure or ground state is in some doubt; see the notes after the results.", "values": {"anisotropy_constant_MJ_per_m3": -1.12, "anisotropy_energy_meV_per_magnetic_atom": -0.086, "easy_plane_at_right_angles_to": "c", "direction_is_clear_of_the_k_point_error": true, "orbital_moments_μB": {"spins along c": {"Mn1": 0.012, "Mn2": 0.012, "Co": 0.051}, "spins along a": {"Mn1": 0.011, "Mn2": 0.011, "Co": 0.052}}}, "structure": {"cell": {"a": 4.126, "c": 12.548}, "sites": [["Mn", "3a", 0, 0, 0], ["Mn", "6c", 0, 0, 0.2037], ["Co", "6c", 0, 0, 0.4003]], "relaxed_in": "r²SCAN", "starting_structure": "a calculated one from the Alexandria database"}, "ground_state": {"method": "r²SCAN", "program": "dft", "energy_above_hull_meV_per_atom": 85, "magnetic_order": "antiferromagnetic"}, "notes_on_the_results": {"notes": ["In the calculated order, spins are parallel out to 2.47 Å, and opposed in all of the Co–Co pairs at 2.50 Å and in none of the Co–Mn2 pairs at 2.51 Å. An element's sites are numbered as they come in the structure. The real crystal's pattern can be another.", "Spin–orbit coupling is added to the collinear state by second variation. In r²SCAN the spin moments within atomic spheres are Mn1 ±3.41, Mn2 ±3.34, Co ±1.65 μB. The magnetic atoms are taken to be those of Mn1, Mn2 and Co.", "The spins lie in the plane at right angles to c. Along c they cost 0.086 meV per magnetic atom more, so K = −1.12 MJ/m³, to within about 0.01 from the k-points and how they are summed.", "In meV per magnetic atom, the energy along a less that along c is made of +0.040 from spin–orbit coupling in second variation with smearing, −0.002 from removing the smearing and −0.124 from the dipolar fields between the atoms (without a sample's shape). Half the change in each element's spin–orbit energy is Mn −0.001, Co +0.039. That splits what two elements cause together equally between them, and would add up to the first part if second order were exact.", "Orbital moments are means over a site's atoms, projected on orthogonalised (Löwdin) atomic orbitals, in second variation, and positive where parallel to the atom's spin.", "The dipolar part is summed over the spin density of the run without spin–orbit coupling. It leaves out each atom's field on itself, taking an atom to be all the points that lie nearest to it.", "In its projected form, r²SCAN sees the spin density only along the direction that is being tested, so a tilt of the spins away from that direction has no exchange field. Symmetry lets the spins cant when they lie along some of these directions. The projected form leaves out the energy of that canting, which can exceed the whole anisotropy, and reverse its sign.", "The finest k-mesh has 2,592 points. The directions' energies are summed on it by tetrahedra, which have no smearing but converge more slowly with the k-mesh. The density, the spin and orbital moments and the elements' shares have a Gaussian smearing of 0.1 eV. The PAW data and the cutoff, of 561 eV, are the defaults of the DFT code.", "The remaining notes are on the crystal's structure and ground state.", "The crystal's relaxation moved far from the starting structure.", "The crystal's relaxation began in space group C2/m with 5 atoms in the primitive cell, and ended within 0.03 Å of the higher symmetry of space group R-3m.", "Against the structure on which the magnetic orders were first compared, the lowest one's relaxation strains the crystal by up to 2.6% and shifts atoms by up to 0.15 Å."]}, "run_times": {"this_property": ["r²SCAN single point (10 atoms, 324 k-points, spin-polarised): 38 s on 8 vCPUs (Intel Xeon).", "NumPy and SciPy, dipolar sum over the spin density: 34 s on 8 vCPUs (Intel Xeon).", "r²SCAN single point with force-theorem magnetic anisotropy, continued from the converged state (10 atoms, 324 k-points, 2,592-point k-mesh for the non-self-consistent bands, spin-polarised): 8.6 min on 8 vCPUs (Intel Xeon).", "Together these used 78 vCPU-minutes."]}}